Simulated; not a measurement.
{"formula": "CdGaAsS", "space_group": "R3m", "property": "point defect", "of": {"defect": "In on Cd's site"}, "method": {"name": "HSE06 supercell at one k-point, with the atoms held where r²SCAN left them after a search in PBEsol, and corrected for its size", "program": "VASP 6.6.1, with our DFT code for the band gap and the permittivities, and pydefect 0.10.1 for the correction"}, "notes": ["Charges from +1 to −1 were calculated, in a supercell of 48 atoms whose images lie 10.8 Å apart. There, at one mean-value k-point, away from Γ, VASP relaxed twelve defect structures with PBEsol, and then, with r²SCAN, the best at each charge that the defect held. A relaxation stops, often at its first step in the second functional, once it is predicted to gain under 4 meV more in the first or 8 meV in the second, and that gain is counted. One that runs out of steps may have up to 50 meV left. The size correction (after Kumagai and Oba) uses a static permittivity of 11.3 to 11.7 by axis.", "Only the nearest neighbours are listed, so longer bonds may be left out.", "A shallow level's depth isn't the hybrid's own, since the model takes its mass and permittivity from the study in r²SCAN."], "values": {"host_band_gap_eV": 1.39, "stable_charges": [1, 0], "transition_levels": [{"charges": "+1/0", "above_valence_band_eV": 1.39, "below_conduction_band_eV": 0.0, "kind": "shallow donor"}]}, "structure": {"cell": {"a": 4.05, "c": 20.212}, "sites": [["Cd", "3a", 0, 0, 0], ["Ga", "3a", 0, 0, 0.4996], ["As", "3a", 0, 0, 0.8709], ["S", "3a", 0, 0, 0.3844]], "relaxed_in": "r²SCAN", "starting_structure": "a calculated one, made by putting other elements into a structure from the Materials Project or the Crystallography Open Database and relaxing it with the learned potential PET-OMat"}, "ground_state": {"method": "r²SCAN", "program": "our DFT code", "energy_above_hull_meV_per_atom": 12, "magnetic_order": "none"}, "notes_on_the_results": {"notes": ["VASP then ran HSE06 on two of the defect's structures and on the perfect cell, with the atoms held. Those are the states that were stable in r²SCAN or might become so, and the hybrid hasn't tested any other charge. The valence-band top is the perfect cell's highest level, moved by r²SCAN's step from its k-point to the true top, and the gap of 1.4 eV is HSE06's by our DFT code.", "As the Fermi level rises through the gap, the defect's charge goes from +1 to 0. (+1/0) is shallow: no deeper state of its electron was found, and a hydrogen-like model with a calculated band mass of 0.094 free-electron masses binds it by under 0.01 eV. No negative state was found to be stable in the gap.", "Counting from the valence-band top, the study from r²SCAN's energies, in the same gap, has (+1/0) shallow, under 0.01 eV from the conduction-band bottom by a hydrogen-like model.", "At a charge of +1, it has 3 S at 2.50 Å and 1 As at 2.61 Å, where Cd had 3 S at 2.56 Å and 1 As at 2.61 Å.", "The remaining notes are on the crystal's structure and ground state.", "At its size, the gap in r²SCAN is typically 20 to 40% too narrow, by our tests, and can be under half the real one."], "on_the_method": {"known_error": "Twenty donors' levels were 0.13 eV from measured ones on average, but the eight deeper than 0.1 eV were 0.3 off and the worst 1.2."}}, "run_times": {"this_property": ["Our DFT code, r²SCAN single point (4 atoms, 108 k-points): 4 s on 4 vCPUs (AMD EPYC 9R45).", "Our DFT code, HSE06 single point with band energies (4 atoms, 196 k-points, bands at 2 k-points): 58 s on 16 vCPUs (Intel Xeon).", "Our DFT code, r²SCAN single point with band energies (4 atoms, 196 k-points, bands at 4 k-points): 4 s on 4 vCPUs (AMD EPYC).", "Our DFT code, r²SCAN DFPT Γ-point phonons, permittivity and Born charges with their ground state (4 atoms, 256 k-points, further k-points of its own for the field's response): 25 s on 16 vCPUs (AMD EPYC).", "pydefect, finite-size charge corrections, 18 runs: 1 to 5 s each on 4 vCPUs (AMD EPYC), summing to 39 s.", "Its runs, timed or not, include those on the perfect crystal, and the semilocal search for the defect's structures."]}}